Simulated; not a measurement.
{"formula": "Sc2Mn3Ru", "space_group": "C2/m", "property": "orbital make-up of the electronic states", "method": {"name": "r²SCAN, with Löwdin's projections of the states", "program": "our DFT code", "known_error": "In our tests on 61 crystals, our DFT code and VASP agreed within 0.05 eV on a centre and 1 point on a share nine times in ten, but another choice of orbitals often changes a share by 10 to 60% of itself, and typically moves a centre by 0.1 eV, or by 0.3 for an early metal's d and 0.7 for a metal's p."}, "notes": ["Our DFT code projects the states on free atoms' orbitals, made orthogonal by Löwdin's method, and our own script averages over energy, so counts and shares are approximate.", "A shell's centre is the mean energy of the middle 80% of its filled states, over all its element's atoms, and its marks are the means around their 10% and 90% points. Its count includes its share of the bonds, so a formally empty shell has one too.", "Energies are from the Fermi level, and states are counted down to −12 eV, or −17 for Sc 3d. A shell may have gaps between its marks, so its centre is a mean and needn't be a level. Weight in a distant band can pull a mark far out, and the centre too.", "Densities of states are of both spins, and are converged to about 5%, except beside narrow peaks and in dips. Those at the Fermi level are averaged over about 0.1 eV, so beside a steep edge they take in its tail.", "The rest of the states lies in shells that aren't named, such as most elements' outer s, or in no orbital, as between the atoms. Most metals' empty p shells aren't projected on, so their neighbours' counts and shares take in part of that weight.", "The d shell of Sc is wide enough to take in part of the neighbours' states, so its weight in the filled states and at the Fermi level can be too high.", "The remaining notes are on the crystal's structure and ground state.", "r²SCAN can give a metal moments that are too large, or that the real one lacks, and can choose the wrong order.", "r²SCAN's large moments on Mn made several metals' volumes over 5% too large in our tests."], "values": {"filled_shells": {"Sc 3d": {"electrons_per_atom": 1.9, "centre_eV": -1.64, "lower_mark_eV": -3.9, "upper_mark_eV": -0.3}, "Mn 3d": {"electrons_per_atom": 5.6, "centre_eV": -2.86, "lower_mark_eV": -4.1, "upper_mark_eV": -0.8}, "Ru 4d": {"electrons_per_atom": 7.6, "centre_eV": -2.18, "lower_mark_eV": -4.0, "upper_mark_eV": -0.8}}, "states_at_the_fermi_level_per_eV_per_atom": 0.65, "mean_states_per_eV_per_atom_in_ranges_from_the_fermi_level": {"−1.5 to 0 eV": 0.96, "−0.3 to 0 eV": 0.7, "0 to 0.3 eV": 0.76, "0 to 1.5 eV": 1.01}, "shares_at_the_fermi_level_percent": {"Mn 3d": 38, "Sc 3d": 35, "Ru 4d": 9, "the rest": 19}, "states_at_the_fermi_level_per_eV_per_atom_of_its_element": {"Sc 3d": 0.68, "Mn 3d": 0.49, "Ru 4d": 0.33}}, "structure": {"cell": {"a": 8.57, "b": 5.281, "c": 5.224, "beta": 124.06}, "sites": [["Sc", "4i", 0.3722, 0, 0.6222], ["Mn", "2a", 0, 0, 0], ["Mn", "4e", 0.25, 0.25, 0], ["Ru", "2c", 0, 0, 0.5]], "relaxed_in": "r²SCAN", "starting_structure": "a calculated one from the Alexandria database"}, "ground_state": {"method": "r²SCAN", "program": "our DFT code", "energy_above_hull_meV_per_atom": 3, "magnetic_order": "ferrimagnetic"}, "repeats": [{"of": "the analysis of the shells", "report": ["Our own script projected VASP's r²SCAN states of our DFT code's structure on free atoms' orbitals, made orthogonal by Löwdin's method, so counts and shares are approximate.", "Filled states per atom, of the shells that this analysis covers, with their centre, and in brackets their mean energies around the 10% and the 90% mark: Sc 3d, 1.9 electrons at −1.64 eV (−3.88 to −0.26); Mn 3d, 5.6 electrons at −2.87 eV (−4.07 to −0.84); Ru 4d, 7.6 electrons at −2.18 eV (−3.99 to −0.83).", "Energies are from the Fermi level, and states are counted down to −12 eV, or −17 for Sc 3d. A shell may have gaps between its marks, and a little weight in a distant band can pull either one far out. The d shell of Sc is wide enough to take in part of its neighbours' states, so its count can be too high."]}, {"of": "the analysis of the Fermi level", "report": ["Our own script projected VASP's r²SCAN states of our DFT code's structure on free atoms' orbitals, made orthogonal by Löwdin's method, so counts and shares are approximate.", "States at the Fermi level, per eV and per atom of each element: Sc 3d 0.680, Mn 3d 0.487 and Ru 4d 0.333. So the states there are 35% Sc 3d, 37% Mn 3d, 9% Ru 4d and 19% in other orbitals. The d shell of Sc is wide enough to take in part of its neighbours' states, so its share can be too high.", "All the states, of both spins, per eV and atom: 0.651 at the Fermi level. Below it they average 0.705 over 0.3 eV and 0.965 over 1.5 eV, and above it 0.760 and 1.003.", "Within 1.5 eV of the Fermi level, and averaged over about 0.1 eV, that density is highest (1.36) at +1.30 eV. It is lowest (0.64) at −0.05 eV."]}], "notes_on_the_results": {"notes": ["Within 1.5 eV of the Fermi level the density of states, per eV and atom and averaged over about 0.1 eV, is highest (1.36) at +1.30 eV. Within 1.5 eV of the Fermi level it is lowest (0.64) at −0.05 eV."]}, "run_times": {"this_property": ["Our DFT code, r²SCAN single point with density of states (6 atoms, 648 k-points, 3,840-point k-mesh for the density of states, spin-polarised): 62 s on 16 vCPUs (AMD EPYC)."]}}